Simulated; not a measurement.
{"formula": "Sc2Rh6C", "space_group": "Fm-3m", "property": "plasma frequency and Fermi velocity", "method": {"name": "r²SCAN", "program": "The DFT code and BoltzTraP2 26.3.1", "known_error": "In our tests on 28 metals, its plasma frequencies missed the measured ones by 13% in the median and were mostly too high, most of all in the magnets Fe and FeSn, at 1.7 and 2.6 times the measured."}, "notes": ["BoltzTraP2 interpolated the bands from 72 irreducible k-points. The sums over the Fermi surface are at 300 K, without spin–orbit coupling. The plasma frequency is Drude's, unscreened. All electrons are taken to have one mean free path λ, which isn't calculated. Correlations that make electrons heavier are left out."], "structure": {"cell": {"a": 7.936}, "sites": [["Sc", "8c", 0.25, 0.25, 0.25], ["Rh", "24e", 0.2555, 0, 0], ["C", "4a", 0, 0, 0]], "relaxed_in": "r²SCAN", "starting_structure": "a calculated one, made by putting other elements into a structure from the Materials Project or the Crystallography Open Database and relaxing it with the learned potential PET-OMat"}, "values": {"plasma_frequency_eV": 5.11, "rms_fermi_velocity_1e5_m_per_s": 5.02, "resistivity_times_mean_free_path_1e-16_ohm_m2": 9.76}, "ground_state": {"method": "r²SCAN", "program": "dft", "energy_above_hull_meV_per_atom": 0, "magnetic_order": "none"}, "notes_on_the_results": {"notes": ["On their own k-mesh, these sums have 0.55 states per eV and atom at the Fermi level."]}, "run_times": {"this_property": ["r²SCAN single point with band energies, 2 runs (9 atoms, 7×7×7 k-mesh): 9 s (bands at 72 k-points) and 10 s (bands at 35 k-points) on 4 vCPUs (AMD EPYC).", "r²SCAN single point with band energies (9 atoms, 7×7×7 k-mesh, bands at 320 k-points): 11 s on 16 vCPUs (AMD EPYC).", "BoltzTraP2, band interpolation and Boltzmann transport, 2 runs (9 atoms, 9 bands): 7 s (35 irreducible k-points) and 8 s (72 irreducible k-points) on 4 vCPUs (AMD EPYC).", "Together these used 5.2 vCPU-minutes."]}}